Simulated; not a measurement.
{"formula": "RbHo2Cu3S5", "space_group": "Cmcm", "property": "phonon spectrum", "method": {"name": "harmonic phonons by finite displacements in r²SCAN", "program": "Our DFT code for the forces and phonopy 4.13 for the interpolation, with our own scripts for the force constants and sums", "known_error": "In our tests of r²SCAN on insulators without moments, the highest optical frequency at Γ, without any longitudinal shift, was typically 1.3% from the measured one (91 crystals) and the entropy at 298 K 1.2% (62), with nine in ten within about 6 and 4%, but one soft polar mode was 30% too low."}, "notes": ["The force constants are from frozen waves at 6 distinct wavevectors, on a superlattice that is at least 7 Å across.", "The LO–TO splitting is from Born charges and ε∞ found by perturbation theory in our DFT code with r²SCAN.", "The optical frequencies at Γ are without the shift of the longitudinal modes.", "On a superlattice under 10 Å across the displacements may be off by 5% or more, since it has few of the long waves on which they rest.", "The sums over the modes are given whether or not the crystal survives to each temperature, and leave out anharmonicity and thermal expansion.", "The sums also lack the part of the 4f electrons that are held in the core.", "An instability between the calculated wavevectors could be missed, as could a weak one to a uniform strain.", "The Debye temperature is that of a Debye spectrum with the same mean frequency, and can lie far from the usual one, which rests on the sound waves.", "The dispersion's lines are in the reciprocal axes of the conventional cell, and run from Γ up to the wave that doubles the primitive cell. A point with * is interpolated, which is least sure for the lowest branches, and can make a real mode imaginary. At ζ = 0 the longitudinal modes have their shift for that direction. On a superlattice under 10 Å across, a low mode with * can be off by half or more, as one was in our test of HfVGe.", "Wavevectors q are in the reciprocal axes of the conventional cell. After ≡ comes the shortest equivalent one.", "Our tests of these vibrations against measurement had no crystal with a partly filled 4f shell in the core.", "The remaining notes are on the crystal's structure and ground state.", "Ho is calculated as trivalent, with its 4f electrons held in the core, so their moment and levels are left out. Its PAW file is pslibrary's, regenerated with an added f projector that was set by agreement with VASP.", "r²SCAN puts Cu's and Ag's filled d levels too high, so such a compound's gap is typically 0.6 to 1.1 eV too narrow, and can close."], "structure": {"cell": {"a": 3.922, "b": 13.843, "c": 16.447}, "sites": [["Rb", "4c", 0, 0.0653, 0.25], ["Ho", "8f", 0, 0.1928, 0.5932], ["Cu", "4c", 0, 0.3459, 0.25], ["Cu", "8f", 0, 0.4174, 0.5368], ["S", "4c", 0, 0.7624, 0.25], ["S", "8f", 0, 0.167, 0.0688], ["S", "8f", 0, 0.4382, 0.1136]], "relaxed_in": "r²SCAN", "starting_structure": "a measured one from the Crystallography Open Database"}, "values": {"has_imaginary_modes": false, "highest_frequency_cm-1": 350, "optical_frequencies_at_gamma_cm-1": [25, 38, 47, 50, 50, 55, 64, 64, 70, 70, 72, 73, 74, 76, 77, 86, 86, 87, 87, 88, 89, 91, 92, 93, 96, 101, 102, 102, 119, 123, 130, 136, 137, 172, 193, 199, 210, 211, 212, 218, 218, 226, 227, 237, 238, 246, 248, 263, 263, 264, 265, 265, 268, 268, 286, 289, 294, 294, 299, 305, 307, 336, 349], "highest_longitudinal_frequency_at_gamma_cm-1": 350, "frequencies_at_zone_boundary_cm-1": {"q = (0, 0, 1/2)": [21, 21, 23, 23, 42, 42, 49, 49, 58, 58, 64, 64, 72, 72, 74, 74, 79, 79, 82, 82, 86, 86, 88, 88, 92, 92, 95, 95, 102, 102, 113, 113, 127, 127, 137, 137, 195, 195, 208, 208, 210, 210, 218, 218, 229, 229, 238, 238, 247, 247, 263, 263, 265, 265, 268, 268, 283, 283, 294, 294, 301, 301, 306, 306, 349, 349], "q = (1, 0, 0) ≡ (0, 1, 0)": [31, 36, 42, 50, 51, 56, 62, 62, 63, 67, 68, 71, 72, 75, 75, 78, 79, 80, 80, 84, 85, 85, 86, 90, 90, 90, 92, 95, 109, 109, 112, 113, 117, 122, 131, 134, 182, 183, 194, 197, 218, 218, 222, 222, 238, 241, 246, 248, 256, 257, 259, 260, 264, 265, 267, 269, 271, 287, 287, 294, 294, 302, 302, 313, 336, 338], "q = (1, 0, 1/2) ≡ (0, 1, 1/2)": [35, 35, 45, 45, 53, 53, 63, 63, 65, 65, 70, 70, 71, 71, 77, 77, 80, 80, 84, 84, 84, 84, 88, 88, 90, 90, 98, 98, 101, 101, 113, 113, 122, 122, 133, 133, 179, 179, 199, 199, 218, 218, 222, 222, 237, 237, 249, 249, 256, 256, 258, 258, 264, 264, 269, 269, 278, 278, 294, 294, 294, 294, 310, 310, 337, 337], "q = (1/2, 1/2, 0)": [38, 46, 60, 62, 66, 67, 71, 72, 74, 76, 77, 78, 79, 79, 80, 83, 89, 89, 90, 92, 92, 94, 107, 107, 110, 110, 115, 115, 123, 124, 127, 128, 132, 134, 135, 136, 179, 186, 203, 207, 229, 231, 237, 242, 245, 248, 248, 254, 255, 256, 262, 264, 265, 267, 271, 275, 280, 281, 303, 303, 311, 313, 316, 318, 331, 331], "q = (1/2, 1/2, 1/2)": [42, 42, 61, 61, 66, 66, 73, 73, 76, 76, 78, 78, 80, 80, 80, 80, 88, 88, 90, 90, 93, 93, 107, 107, 110, 110, 115, 115, 124, 124, 127, 127, 134, 134, 135, 135, 182, 182, 205, 205, 230, 230, 240, 240, 245, 245, 252, 252, 256, 256, 263, 263, 265, 265, 274, 274, 280, 280, 303, 303, 312, 312, 317, 317, 331, 331]}, "dispersion_cm-1": {"(ζ, 0, 0)": {"ζ = 0": [0, 0, 0, 25, 38, 47, 50, 50, 55, 64, 64, 70, 70, 72, 73, 74, 76, 77, 86, 86, 87, 87, 89, 90, 91, 92, 96, 96, 101, 102, 102, 119, 123, 130, 136, 137, 172, 193, 199, 211, 212, 218, 218, 226, 227, 237, 238, 246, 247, 248, 263, 263, 265, 265, 267, 268, 283, 286, 289, 294, 299, 302, 305, 307, 336, 349], "ζ = 1/2*": [38, 46, 61, 62, 66, 67, 71, 72, 73, 76, 77, 78, 79, 79, 80, 82, 89, 90, 91, 91, 92, 94, 107, 108, 110, 110, 114, 115, 124, 124, 127, 129, 132, 134, 135, 136, 179, 186, 203, 207, 230, 231, 237, 242, 245, 248, 248, 254, 255, 256, 261, 265, 267, 269, 271, 272, 280, 280, 303, 303, 311, 314, 316, 318, 331, 332], "ζ = 1": [31, 36, 42, 50, 51, 56, 62, 62, 63, 67, 68, 71, 72, 75, 75, 78, 79, 80, 80, 84, 85, 85, 86, 90, 90, 90, 92, 95, 109, 109, 112, 113, 117, 122, 131, 134, 182, 183, 194, 197, 218, 218, 222, 222, 238, 241, 246, 248, 256, 257, 259, 260, 264, 265, 267, 269, 271, 287, 287, 294, 294, 302, 302, 313, 336, 338]}, "(0, ζ, 0)": {"ζ = 0": [0, 0, 0, 25, 38, 47, 50, 50, 55, 64, 64, 70, 71, 72, 73, 74, 76, 77, 86, 86, 87, 87, 88, 89, 91, 92, 93, 96, 101, 102, 106, 119, 123, 132, 136, 137, 172, 193, 199, 210, 211, 212, 218, 218, 227, 237, 238, 246, 247, 263, 263, 263, 265, 265, 267, 268, 269, 289, 290, 294, 294, 299, 307, 309, 336, 349], "ζ = 1/2*": [23, 28, 37, 44, 47, 47, 51, 55, 60, 64, 65, 71, 71, 72, 74, 76, 76, 81, 84, 85, 86, 86, 87, 89, 91, 91, 94, 97, 99, 104, 109, 119, 121, 127, 134, 136, 176, 186, 199, 203, 214, 214, 220, 220, 238, 238, 240, 245, 253, 260, 260, 264, 265, 265, 266, 267, 271, 288, 289, 294, 294, 301, 303, 312, 336, 343], "ζ = 1": [31, 36, 42, 50, 51, 56, 62, 62, 63, 67, 68, 71, 72, 75, 75, 78, 79, 80, 80, 84, 85, 85, 86, 90, 90, 90, 92, 95, 109, 109, 112, 113, 117, 122, 131, 134, 182, 183, 194, 197, 218, 218, 222, 222, 238, 241, 246, 248, 256, 257, 259, 260, 264, 265, 267, 269, 271, 287, 287, 294, 294, 302, 302, 313, 336, 338]}, "(0, 0, ζ)": {"ζ = 0": [0, 0, 0, 31, 38, 47, 50, 53, 55, 64, 64, 70, 70, 72, 73, 74, 76, 77, 86, 86, 87, 87, 87, 89, 91, 92, 93, 98, 101, 102, 102, 119, 124, 130, 136, 137, 193, 199, 203, 210, 211, 212, 218, 218, 226, 232, 237, 238, 246, 248, 263, 263, 265, 265, 267, 268, 280, 286, 294, 294, 299, 301, 305, 307, 349, 350], "ζ = 1/4*": [11, 12, 22, 28, 33, 47, 50, 53, 59, 59, 62, 67, 71, 72, 74, 74, 77, 78, 84, 86, 86, 86, 88, 89, 92, 92, 92, 97, 101, 102, 107, 117, 125, 129, 136, 137, 193, 198, 205, 210, 211, 211, 218, 218, 227, 231, 238, 238, 246, 247, 263, 263, 265, 265, 268, 268, 281, 285, 294, 294, 300, 301, 306, 306, 349, 350], "ζ = 1/2": [21, 21, 23, 23, 42, 42, 49, 49, 58, 58, 64, 64, 72, 72, 74, 74, 79, 79, 82, 82, 86, 86, 88, 88, 92, 92, 95, 95, 102, 102, 113, 113, 127, 127, 137, 137, 195, 195, 208, 208, 210, 210, 218, 218, 229, 229, 238, 238, 247, 247, 263, 263, 265, 265, 268, 268, 283, 283, 294, 294, 301, 301, 306, 306, 349, 349]}}, "density_of_states": {"bin_width_cm-1": 20, "percent_of_modes": [0, 3, 4, 16, 14, 10, 8, 0, 1, 2, 3, 7, 8, 9, 6, 6, 3, 0]}, "mean_frequency_cm-1": 166, "mean_frequency_by_element_cm-1": {"Rb": 83, "Ho": 108, "Cu": 101, "S": 246}, "debye_temperature_of_the_mean_frequency_K": 319, "widest_gap_cm-1": 35, "branch_groups": [{"branches": 36, "range_cm-1": [0, 137], "kinetic_energy_percent": {"Cu": 46, "Ho": 30, "Rb": 17}}, {"branches": 28, "range_cm-1": [172, 318], "kinetic_energy_percent": {"S": 90}}, {"branches": 2, "range_cm-1": [329, 350], "kinetic_energy_percent": {"S": 97}}], "zero_point_energy_meV_per_atom": 30.9, "vibrational_free_energy_meV_per_atom": {"50 K": 30, "100 K": 25, "200 K": 4, "298 K": -28, "600 K": -169, "1000 K": -415}, "vibrational_entropy_J_per_K_mol_atoms": {"50 K": 5.1, "100 K": 13.5, "200 K": 26.7, "298 K": 35.7, "600 K": 52.6, "1000 K": 65.2}, "isochoric_heat_capacity_J_per_K_mol_atoms": {"50 K": 8.7, "100 K": 15.9, "200 K": 21.6, "298 K": 23.3, "600 K": 24.5, "1000 K": 24.8}, "isochoric_specific_heat_at_298_K_J_per_g_K": 0.335, "mean_on_site_force_constant_N_per_m": {"Rb": 37, "Ho": 142, "Cu": 49, "S": 122}, "rms_displacement_along_one_axis_at_298_K_Å": {"Rb": 0.121, "Ho": 0.084, "Cu": 0.147, "S": 0.088}, "rms_displacement_along_one_axis_at_0_K_Å": {"Rb": 0.05, "Ho": 0.034, "Cu": 0.057, "S": 0.05}, "rms_displacement_by_axis_at_298_K_Å": {"Rb": {"a": 0.128, "b": 0.118, "c": 0.117}, "Ho": {"a": 0.081, "b": 0.092, "c": 0.08}, "Cu": {"a": 0.109, "b": 0.124, "c": 0.195}, "S": {"a": 0.085, "b": 0.088, "c": 0.091}}}, "ground_state": {"method": "r²SCAN", "program": "our DFT code", "energy_above_hull_meV_per_atom": 0, "magnetic_order_without_4f_moments": "none"}, "notes_on_the_results": {"notes": ["The zone's boundary is listed only where a wave doubles the cell. The softest mode there has 43% of its kinetic energy on Ho, 30% on Cu and 19% on S, and moves the atoms mostly along b. Cu moves furthest."]}, "run_times": {"this_property": ["Our DFT code, r²SCAN single point, 95 runs: from 20 s (22 atoms, 64 k-points) to 59 s (44 atoms, 32 k-points) on 16 vCPUs (AMD EPYC), summing to 65 min.", "Our DFT code, r²SCAN DFPT permittivity and Born charges with their ground state (22 atoms, 48 k-points, 384-point k-mesh for the field's response in a reduced basis): 11 min on 16 vCPUs (AMD EPYC).", "phonopy, phonon spectrum and thermal properties from given force constants (22 atoms): 8 s on 4 vCPUs (Intel Xeon).", "phonopy, phonon density of states from given force constants (22 atoms): 3 s on 4 vCPUs (Intel Xeon).", "phonopy, phonon dispersion from given force constants (22 atoms): 2 s on 4 vCPUs (Intel Xeon).", "Together these used 20 vCPU-hours."]}}